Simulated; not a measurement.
{"formula": "SrAu2Ga3", "space_group": "C2/m", "property": "orbital make-up of the electronic states", "method": {"name": "r²SCAN, with Löwdin's projections of the states", "program": "our DFT code", "known_error": "In our tests on 61 crystals, our DFT code and VASP agreed within 0.05 eV on a centre and 1 point on a share nine times in ten, but another choice of orbitals often changes a share by 10 to 60% of itself, and typically moves a centre by 0.1 eV, or by 0.3 for an early metal's d and 0.7 for a metal's p."}, "notes": ["Our DFT code projects the states on free atoms' orbitals, made orthogonal by Löwdin's method, and our own script averages over energy, so counts and shares are approximate.", "A shell's centre is the mean energy of the middle 80% of its filled states, over all its element's atoms, and its marks are the means around their 10% and 90% points. Its count includes its share of the bonds, so a formally empty shell has one too.", "Energies are from the Fermi level, and states are counted down to −12 eV, or −17 for Ga 4s and Ga 4p. A shell may have gaps between its marks, so its centre is a mean and needn't be a level. Weight in a distant band can pull a mark far out, and the centre too.", "Densities of states are of both spins, and are converged to about 5%, except beside narrow peaks and in dips. Those at the Fermi level are averaged over about 0.1 eV, so beside a steep edge they take in its tail.", "The rest of the states lies in shells that aren't named, such as most elements' outer s, or in no orbital, as between the atoms. Most metals' empty p shells aren't projected on, so their neighbours' counts and shares take in part of that weight.", "The empty d shell of Sr is projected on for the shares, and not for the counts.", "The d shell of Sr is wide enough to take in part of the neighbours' states, so its weight at the Fermi level can be too high.", "These states are calculated without spin–orbit coupling, which would split Au 5d."], "structure": {"cell": {"a": 15.852, "b": 4.355, "c": 8.158, "beta": 114.09}, "sites": [["Sr", "4i", 0.144, 0, 0.0945], ["Au", "4i", 0.1775, 0, 0.6385], ["Au", "4i", 0.4877, 0, 0.8197], ["Ga", "4i", 0.008, 0, 0.35], ["Ga", "4i", 0.3233, 0, 0.5549], ["Ga", "4i", 0.3649, 0, 0.2365]], "relaxed_in": "r²SCAN", "starting_structure": "a calculated one from the Alexandria database"}, "values": {"filled_shells": {"Au 5d": {"electrons_per_atom": 9.6, "centre_eV": -5.21, "lower_mark_eV": -6.4, "upper_mark_eV": -3.8}, "Ga 4s": {"electrons_per_atom": 1.4, "centre_eV": -6.11, "lower_mark_eV": -9.4, "upper_mark_eV": -1.4}, "Ga 4p": {"electrons_per_atom": 2.2, "centre_eV": -3.37, "lower_mark_eV": -7.8, "upper_mark_eV": -0.5}}, "states_at_the_fermi_level_per_eV_per_atom": 0.38, "mean_states_per_eV_per_atom_in_ranges_from_the_fermi_level": {"−1.5 to 0 eV": 0.41, "−0.3 to 0 eV": 0.4, "0 to 0.3 eV": 0.36, "0 to 1.5 eV": 0.33}, "shares_at_the_fermi_level_percent": {"Ga 4p": 55, "Sr 4d": 18, "Au 5d": 8, "Ga 4s": 7, "the rest": 11}, "states_at_the_fermi_level_per_eV_per_atom_of_its_element": {"Sr 4d": 0.42, "Au 5d": 0.089, "Ga 4s": 0.057, "Ga 4p": 0.42}}, "ground_state": {"method": "r²SCAN", "program": "our DFT code", "energy_above_hull_meV_per_atom": 68, "magnetic_order": "none"}, "notes_on_the_results": {"notes": ["Within 1.5 eV of the Fermi level the density of states, per eV and atom and averaged over about 0.1 eV, is highest (0.46) at −1.15 eV. Within 1.5 eV of the Fermi level it is lowest (0.26) at the upper end of that range."]}, "run_times": {"this_property": ["Our DFT code, r²SCAN single point with density of states, 2 runs (12 atoms, 405 k-points, 2,304-point k-mesh for the density of states): 1.9 to 2.5 min each on 16 vCPUs (Intel Xeon).", "Of these, the runs added for the analysis of the shells (methods run: r²SCAN) used 41 vCPU-minutes.", "Of these, the runs added for the analysis of the Fermi level (methods run: r²SCAN) used 30 vCPU-minutes.", "A calculation may also rest on runs that weren't added for it."]}}